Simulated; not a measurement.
{"subject": "Segregation of F as an interstitial to the Σ5 (210)[001] symmetric tilt boundary of NiSi2 (fluorite)", "series": ["Guests as interstitials at the Σ5 (210)[001] symmetric tilt boundary of NiSi2 (fluorite), in which the guest changes", "F as an interstitial at the grain boundaries of NiSi2 (fluorite), in which the boundary changes"], "method": "Plane-wave PAW r²SCAN, at a cutoff of 570 eV, with no spin–orbit coupling, zero-point energy or entropy. The periodic cell has 252 sites and one guest for every 1.30 nm² of the boundary, 10.8 Å from its images. Its size is fixed, and its second boundary, whose atoms are held, is 12.9 Å away. The learned potential PET-MAD proposed forms at the boundary from 66 starts. r²SCAN relaxed 8 of those forms, mostly the likeliest to be lowest. The perfect crystal, in a cell of 96 sites, was searched likewise. One of the forms at the boundary came instead from our search for this guest's hops. The potential also started the guest on the host's sites, with that atom pushed into a hole or onto the face, and in further holes. Forms that DFT found lower from those are included. Throughout, the perfect crystal included, the guest is an added atom. It may prefer another sort of site, which isn't compared here. A guest beside a vacancy wasn't tried, and a large one may lie lower there. Relaxations ran to 0.015 eV/Å, looser than the program's default, on 3 k-points with a Gaussian smearing of 0.25 eV. Each energy is a single point on 19 k-points, at a smearing of 0.15 eV, with a search for lower electronic states, extrapolated to no smearing. In those the program solves a few k-points and interpolates to the rest, which isn't its default, and the search's trials take a coarser mesh. The other cells' meshes are about as dense. The other methods are such single points on r²SCAN's lowest structures, scaled to their own volume of NiSi2: PBEsol (510 eV, lengths × 1.0007) and RPBE (510 eV, lengths × 1.0174). Neighbours are an element's atoms up to 1.25 times as far as its nearest. A segregation energy is a form's energy less that of the guest's lowest form in the perfect crystal, so a negative one means that the boundary binds it. Whether the guest would dissolve or precipitate isn't tested.", "known_errors": "In our tests on 6 cases in conducting compounds, twice the area moved the lowest segregation energy by 0.03 eV on average (3% of the mean size, and at most 0.05 eV), and the change in the work of separation by 0.02 eV on average (2% of the mean size, and at most 0.03 eV). Harder searches on other potentials found a form over 0.05 eV lower, in the bulk or at the boundary, in 1 of 20 random cases, and on the faces in 1 of 20. The wider cells were of NiAl, RuAl and TiN, the searches were in those, ZrN and TaN, and neither had a silicide or an antisite. An added guest in a conducting compound has many forms. ", "lab_check": "Too few measurements could be compared to pass or fail our segregation energies in conducting compounds. Against the only one, a loosely measured free energy in NiAl, r²SCAN bound the guest too strongly, by 438% of the measured size.", "clean_boundary": {"method": "r²SCAN", "crystal": "fluorite", "sigma": 5, "disorientation_deg": 36.87, "energy_J_m2": 0.953, "excess_volume_A": 0.22, "roomiest_hole_radius_A": 2.45, "roomiest_hole_radius_in_the_bulk_A": 2.33, "repeat_in_coincidence_cells": 2, "found_by": "A search of 6,243 trials on interatomic potentials, ranked by the learned PET-MAD, varied the grains' slide, the boundary's number of atoms and its repeat, at the crystal's composition. r²SCAN relaxed the lowest candidates, and this is the lowest of those that ended soundly, or the simplest that ties with it. Another form lies within 3% of its energy."}, "doubts": ["Some of these results are doubtful; see the notes after them."], "in_the_perfect_crystal": [{"form": "interstitial", "r²SCAN": {"nearest_site_of_the_clean_cell_A": 2.33, "guest_to_neighbours_A": {"Si": [2.35, 2.35, 2.35, 2.35, 2.35, 2.35, 2.35, 2.35], "Ni": [2.75, 2.75, 2.75, 2.75, 2.75, 2.76]}, "guest_Voronoi_volume_A3": 10.1, "largest_move_of_the_host_A": 0.06, "guest_Bader_charge_e": -0.89}}, {"form": "interstitial", "r²SCAN": {"nearest_site_of_the_clean_cell_A": 1.38, "guest_to_neighbours_A": {"Si": [1.78, 1.78], "Ni": [2.04, 2.53]}, "guest_Voronoi_volume_A3": 12.3, "largest_move_of_the_host_A": 0.53, "guest_Bader_charge_e": -1.0, "above_the_lowest_eV": 0.83}}], "at_the_boundary": [{"form": "near a site of Si, whose atom it has pushed into a hole, 0.1 Å from the plane", "such_places_per_nm2": 1.54, "r²SCAN": {"site_without_the_guest": {"neighbours": "3 Ni at a mean 2.33 Å and 6 Si at a mean 2.62 Å", "Voronoi_volume_A3": 14.2}, "guest_to_the_pushed_atom_A": 4.83, "guest_off_that_site_A": 1.19, "guest_to_neighbours_A": {"Si": [1.63]}, "guest_Voronoi_volume_A3": 17.8, "largest_move_of_the_host_but_for_the_pushed_atom_A": 2.68, "guest_Bader_charge_e": -0.94, "segregation_energy_eV": -2.81}}, {"form": "near a site of Si, whose atom it has pushed into a hole, 0.6 Å from the plane", "such_places_per_nm2": 1.54, "r²SCAN": {"site_without_the_guest": {"neighbours": "3 Ni at a mean 2.33 Å and 6 Si at a mean 2.62 Å", "Voronoi_volume_A3": 14.2}, "guest_to_the_pushed_atom_A": 4.61, "guest_off_that_site_A": 1.42, "guest_to_neighbours_A": {"Si": [1.64], "Ni": [2.18]}, "guest_Voronoi_volume_A3": 16.6, "largest_move_of_the_host_but_for_the_pushed_atom_A": 1.39, "guest_Bader_charge_e": -0.93, "segregation_energy_eV": -2.33}}, {"form": "interstitial, on the plane", "such_places_per_nm2": 1.54, "r²SCAN": {"nearest_site_of_the_clean_cell_A": 1.29, "guest_to_neighbours_A": {"Si": [1.64]}, "guest_Voronoi_volume_A3": 16.0, "largest_move_of_the_host_A": 1.46, "guest_Bader_charge_e": -0.94, "segregation_energy_eV": -2.13}}, {"form": "interstitial, 1.2 Å from the plane", "such_places_per_nm2": 1.54, "r²SCAN": {"nearest_site_of_the_clean_cell_A": 1.12, "guest_to_neighbours_A": {"Si": [1.7], "Ni": [2.22]}, "guest_Voronoi_volume_A3": 13.4, "largest_move_of_the_host_A": 0.63, "guest_Bader_charge_e": -0.92, "segregation_energy_eV": -1.82}}, {"form": "interstitial, 1.4 Å from the plane", "such_places_per_nm2": 1.54, "r²SCAN": {"nearest_site_of_the_clean_cell_A": 1.55, "guest_to_neighbours_A": {"Si": [1.85, 1.86], "Ni": [2.39, 2.94]}, "guest_Voronoi_volume_A3": 15.6, "largest_move_of_the_host_A": 1.27, "guest_Bader_charge_e": -0.97, "segregation_energy_eV": -1.78}}, {"form": "interstitial, 1.4 Å from the plane", "such_places_per_nm2": 1.54, "r²SCAN": {"nearest_site_of_the_clean_cell_A": 1.31, "guest_to_neighbours_A": {"Si": [1.69], "Ni": [2.16]}, "guest_Voronoi_volume_A3": 12.9, "largest_move_of_the_host_A": 0.48, "guest_Bader_charge_e": -0.92, "segregation_energy_eV": -1.77}}], "lowest_form": {"segregation_energy_eV": {"r²SCAN": -2.81, "PBEsol": -2.39, "RPBE": -2.71}, "agreement": "The methods agree on the sign. In r²SCAN, PBEsol and RPBE the boundary binds the guest. They span 0.42 eV, or 15% of the largest."}, "cohesion": {"method": "The cell is parted at the weakest cut that was found for the clean boundary (others may be as weak) by 13 Å of vacuum, with a dipole correction, and relaxed. The change in the work of separation is the guest's energy on the faces less that in its lowest form at the boundary (Rice and Wang's measure), so a positive one strengthens it and a negative one embrittles it. This is ideal brittle parting, with no plasticity, and it matters only as far as the guest gathers there. r²SCAN relaxed 13 of the potential's forms on the faces.", "lab_check": "Too few measurements could be compared to pass or fail our changes to cohesion in conducting compounds. r²SCAN had the right sign for 0 of 2 guests that mechanical tests find to strengthen NiAl's boundaries, or for 2 of 2 with the guest left where the cut finds it. No other compound was checked.", "doubts": ["Some of these results are doubtful; see the notes after them."], "with_the_guest_in_its_lowest_form_on_or_just_under_either_face": {"form": "added, 1.4 Å beyond the outermost plane of a face that ends in Si", "r²SCAN": {"guest_to_neighbours_A": {"Si": [1.6]}, "largest_move_of_the_host_A": 0.33, "guest_Bader_charge_e": -0.88, "change_in_work_function_eV": 0.19, "segregation_energy_eV": -4.15}, "change_in_work_of_separation_eV_per_guest": {"r²SCAN": -1.34, "PBEsol": -1.26, "RPBE": -1.21}, "at_this_coverage": {"r²SCAN": {"J_m2": -0.17, "percent_of_the_clean_work": -7.8}}, "agreement": "The methods agree on the sign. In r²SCAN, PBEsol and RPBE it lowers the work of separation of the boundary. They span 0.13 eV, or 10% of the largest."}, "with_the_guest_left_where_that_cut_finds_it": {"form": "added, 1.2 Å beyond the outermost plane of a face that ends in Si, with an atom or more of the host on another's site", "r²SCAN": {"site_without_the_guest": {"neighbours": "3 Ni at a mean 2.32 Å and 2 Si at a mean 2.46 Å"}, "guest_off_that_site_A": 1.54, "guest_to_neighbours_A": {"Si": [1.61]}, "largest_move_of_the_host_but_for_the_pushed_atom_A": 2.27, "guest_Bader_charge_e": -0.87, "change_in_work_function_eV": 0.16, "segregation_energy_eV": -3.68}, "change_in_work_of_separation_eV_per_guest": {"r²SCAN": -0.87, "PBEsol": -1.02, "RPBE": -0.94}, "at_this_coverage": {"r²SCAN": {"J_m2": -0.11, "percent_of_the_clean_work": -5.0}}, "agreement": "The methods agree on the sign. In r²SCAN, PBEsol and RPBE it lowers the work of this parting, which isn't the easiest. They span 0.15 eV, or 15% of the largest."}, "notes_on_the_results": {"doubts": ["In the form with the guest left where that cut finds it, the Si atom that it pushed out lies on the other face, and its energy includes that move."]}}, "structure": {"about": "The lowest form at the boundary, relaxed in r²SCAN, in Å, from the guest outwards. The boundary is normal to z.", "cell": [[10.772, 0.0, 0.0], [5.386, 12.044, 0.0], [0.0, 0.0, 25.739]], "atoms": "F 0.00 0.00 0.00; Si 1.51 0.59 0.16; Si -1.33 -1.20 -2.15; Si -1.29 -1.03 2.32; Si 1.43 -1.06 -2.26; Si 1.40 -1.11 2.40; Si -1.20 2.50 1.21; Si -1.40 2.54 -1.09; Si 1.51 2.67 -1.01; Ni 1.50 2.61 1.27; Ni -2.72 0.74 -1.78; Ni 2.79 0.72 -1.73; Ni -2.69 0.77 1.89; Si 0.94 -3.11 -1.12; Si -1.06 -3.12 1.10; Ni 2.90 0.55 1.87; Ni -1.35 -3.36 -1.13; Si 1.55 -3.31 1.17; Si -1.29 1.31 -3.44; Si 1.39 1.36 -3.45; Si 1.42 1.40 3.47; Si -4.01 0.23 0.05; Ni 0.06 -0.47 -4.01; Si -1.33 1.36 3.62; Ni 0.04 -0.43 4.14; Ni 0.07 3.13 -2.74; Si 4.31 0.30 0.05; Ni -0.05 3.16 3.06; Si -4.03 -1.10 -2.20; Si -4.00 -1.06 2.29; Si 4.14 -1.11 -2.16; Si 3.82 2.65 1.28; Si -3.91 2.61 -1.09; Si -3.88 2.63 1.24; Ni 2.77 -2.90 -2.82; Ni -2.72 -2.88 2.90; Si 4.18 -1.32 2.22; Si 4.09 2.58 -1.08; Ni -2.77 -2.86 -3.00; Ni 2.69 -2.89 3.13; Ni -2.58 4.38 0.15; Si -3.76 -3.46 -1.05; Ni 2.82 4.41 -0.17; Si -1.31 -2.24 -4.63; Si 1.41 -2.26 -4.60; Si -1.35 -2.21 4.68; Si 1.44 4.75 2.20; Si 1.36 -2.21 4.79; Si -1.30 4.93 -2.03; Ni 0.09 -5.18 1.80; Si -4.02 1.33 -3.51; Si -1.35 4.88 2.24; Ni -5.26 -1.76 -0.26; Si 4.11 1.36 -3.49; Si 1.44 4.95 -2.13; Si -4.04 1.39 3.59; Ni 0.14 -5.31 -1.72; Si 4.11 1.36 3.60; Si -1.42 -5.46 0.00; Si -4.33 -3.37 1.30; Si -1.30 -4.60 -3.37; Si 1.54 -5.65 0.05; Si -1.29 0.15 -5.81; Si -1.32 -4.62 3.51; Si 1.41 0.17 -5.79; Si 1.43 -4.67 -3.46; Si -1.27 3.74 -4.57; Si 1.36 -4.65 3.61; Si -1.33 0.20 5.91; Si 1.38 0.22 5.90; Si 1.38 3.78 -4.58; Ni -2.63 1.97 -5.28; Si 1.37 3.81 4.73; Si -1.34 3.80 4.76; Ni 2.74 2.01 -5.25; Ni 2.73 2.02 5.35; Ni -2.71 2.01 5.39; Si 4.07 -2.27 -4.63; Si -4.05 -2.25 -4.69; Si -4.01 -2.26 4.74; Ni 0.05 -4.04 -5.25; Si 4.08 -2.22 4.79; Ni -0.03 -4.00 5.37; Ni -5.38 -0.48 -4.03; Ni -5.33 -0.48 4.10; Si 4.10 4.98 -2.13; Si 4.06 5.04 2.16; Si -3.87 -5.67 0.09; Ni 5.46 3.16 -2.78; Ni 5.40 3.21 2.85; Si -4.00 0.15 -5.81; Si 4.06 0.17 -5.81; Si -4.02 -4.68 -3.51; Si -4.01 -4.69 3.59; Ni -2.65 -1.64 -6.42; Ni 2.72 -1.63 -6.40; Si -4.02 0.18 5.90; Si 4.07 0.18 5.90; Ni -2.67 -1.60 6.50; Si 4.11 3.78 -4.57; Ni -2.60 5.51 -3.91; Ni 2.72 -1.57 6.56; Si 4.08 3.80 4.69; Ni 2.76 5.54 -3.94; Ni -2.68 5.54 4.05; Ni 2.75 5.55 4.02; Si -6.62 -3.43 -1.06; Ni 0.10 0.79 -7.55; Ni -6.68 -3.43 1.23; Si -1.29 2.60 -7.03; Si 1.40 2.63 -7.03; Ni -5.29 -5.29 -1.71; Ni 0.01 0.84 7.65; Si -1.32 2.67 7.12; Ni 0.05 4.38 -6.37; Si 1.38 2.65 7.14; Ni -5.28 -5.45 1.86; Ni 0.04 4.45 6.53; Si -1.30 -3.43 -7.04; Si 1.39 -3.43 -7.03; Si 1.36 -3.36 7.12; Si -1.33 -3.38 7.14; Si -1.31 -5.85 -5.75; Si -1.26 -1.01 -8.16; Si 1.42 -5.87 -5.74; Si 1.36 -5.83 5.86; Si -1.34 -5.84 5.86; Si 1.40 -1.01 -8.21; Si -1.33 -0.95 8.29; Si 1.38 -0.91 8.34; Si -3.99 2.60 -7.05; Si 4.07 2.63 -7.05; Ni -5.37 -4.06 -5.31; Ni -5.36 -4.03 5.38; Si -4.04 2.65 7.14; Si 4.05 2.64 7.15; Si 6.84 4.94 -2.10; Si 6.81 4.99 2.19; Si -6.77 -5.57 0.13; Si -4.02 -3.40 -7.07; Si -6.66 -4.67 -3.44; Si -6.68 -4.66 3.49; Si -4.03 -3.39 7.16; Si 6.80 3.75 -4.59; Si 6.73 3.79 4.70; Si -3.99 -5.87 -5.77; Si -4.02 -1.01 -8.19; Si -3.99 -5.85 5.86; Si 4.05 -0.99 -8.21; Ni 0.05 -2.79 -8.84; Si -4.01 -0.97 8.30; Ni 0.03 -2.71 8.90; Ni 5.40 0.80 -7.57; Si 4.04 -0.94 8.37; Ni 5.41 0.81 7.65; Ni 5.44 4.39 -6.35; Si -1.29 1.42 -9.30; Ni 5.40 4.43 6.49; Ni -2.67 -5.24 -7.55; Ni 2.77 -5.25 -7.52; Si 1.38 1.42 -9.39; Ni 2.69 -5.19 7.62; Si -1.35 1.49 9.41; Ni -2.67 -5.22 7.64; Si -1.28 5.01 -8.18; Si 1.36 5.03 -8.19; Si 1.34 1.48 9.51; Ni -2.64 3.24 -8.84; Ni 2.69 3.28 -8.87; Si -1.31 5.11 8.32; Ni -2.67 3.32 8.90; Si 1.35 5.08 8.36; Ni 2.71 3.30 8.94; Ni -2.59 -0.38 -9.82; Si 4.03 1.44 -9.35; Si -6.70 -3.40 -7.05; Si -3.99 1.45 9.42; Si -4.02 1.40 -9.44; Si -6.71 -3.38 7.16; Ni 2.73 -0.39 -10.01; Si 4.08 5.01 -8.15; Si 4.07 1.45 9.51; Ni -2.67 -0.34 10.09; Si 1.40 -4.61 -9.29; Ni 2.69 -0.29 10.12; Si 1.35 -4.54 9.40; Si 4.07 5.05 8.29; Si -1.30 -4.57 9.41; Si -1.33 -4.63 -9.43; Si -6.69 -5.89 -5.75; Si -6.72 -5.83 5.86; Ni -5.40 -2.75 -8.89; Ni -5.37 -2.73 8.94; Si -1.33 -2.15 -10.61; Si 1.33 -2.15 -10.67; Si -1.23 -2.09 10.76; Si 1.29 -1.98 10.79; Si -4.04 -4.59 -9.34; Si -4.00 -4.58 9.50; Ni -0.02 2.03 -11.10; Ni -0.07 2.17 11.12; Si -1.37 3.87 -10.67; Si 1.40 3.85 -10.71; Ni 0.03 5.63 -10.00; Si 1.39 4.00 10.79; Si -1.40 4.04 10.79; Ni -0.01 5.73 10.12; Si -4.06 -1.98 -10.74; Si -4.06 -2.12 10.74; Si 4.09 -2.18 -10.73; Si 4.08 -2.03 10.79; Si 6.80 5.00 -8.13; Si -1.12 0.20 11.70; Si 6.74 5.07 8.29; Si 1.23 0.13 -11.76; Si -1.58 0.22 -11.73; Ni -2.78 -3.86 -11.03; Ni -2.57 -3.86 11.11; Ni 2.62 -3.85 11.12; Ni 2.67 -3.99 -11.10; Si 4.02 3.90 10.74; Si 4.02 4.04 -10.74; Ni -4.04 0.19 -11.66; Si -6.72 -4.62 -9.37; Ni 5.30 2.16 -11.03; Si -6.74 -4.55 9.49; Si 4.35 0.12 -11.72; Si -4.17 0.17 11.81; Si 2.80 0.46 12.23; Ni 5.49 5.64 -9.81; Ni 5.51 2.16 11.11; Ni -0.12 -1.54 -12.61; Ni 5.41 5.68 10.09; Ni -1.35 -5.83 -11.66; Si 1.41 2.45 12.82; Si 1.11 -5.80 -11.73; Si 6.75 3.87 -10.60; Si 1.57 -5.83 11.70; Si -1.48 2.51 -12.86; Si -1.47 -5.85 11.81; Si -1.25 -3.69 -12.74; Si 6.85 3.93 10.76; Si 1.22 -3.51 -12.86; Si -3.94 2.33 -12.74; Si -3.73 -5.90 -11.72; Ni -2.81 4.48 -12.61; Si 4.05 2.46 12.84; Ni 2.73 4.37 12.81; Si -4.03 -3.56 12.84; Ni -5.35 -1.66 12.81; Si -5.28 -5.56 12.23; Si -6.85 -5.89 -11.76; Si -6.67 -3.58 12.82"}, "notes_on_the_results": {"doubts": ["In a form that counts at the boundary, the pushed Si atom lies 4.8 Å from the guest. So they're nearly two separate defects, which may gain more by parting further than was allowed.", "A form that counts at the boundary moves three or more of the host's atoms by over 0.6 Å in this narrow cell, so its energy may depend on the coverage. "]}, "run_times": ["relaxations with the learned potential PET-MAD, which propose the guest's sites, 4 runs (96 to 252 atoms): 256 to 964 s each on 16 vCPUs (AMD EPYC, Intel Xeon).", "r²SCAN relaxation, 5 runs (96 to 97 atoms): 101 to 169 s each on 8 vCPUs (AMD EPYC, Intel Xeon).", "r²SCAN single point, with a search for lower electronic states, in the DFT code, 3 runs (96 to 97 atoms): 470 to 655 s each on 8 vCPUs (AMD EPYC).", "PBEsol stresses of the perfect crystal, for its lattice, in the DFT code (3 atoms): 6 s on 16 vCPUs (AMD EPYC).", "PBEsol single point, with a search for lower electronic states, in the DFT code, 2 runs (96 to 97 atoms): 281 to 307 s each on 8 vCPUs (AMD EPYC).", "RPBE stresses of the perfect crystal, for its lattice, in the DFT code (3 atoms): 6 s on 16 vCPUs (AMD EPYC).", "RPBE single point, with a search for lower electronic states, in the DFT code, 2 runs (96 to 97 atoms): 262 to 328 s each on 8 vCPUs (AMD EPYC).", "r²SCAN relaxation, 12 runs (252 to 253 atoms): 335 to 705 s each on 16 vCPUs (AMD EPYC, Intel Xeon).", "r²SCAN single point, with a search for lower electronic states, in the DFT code (252 atoms): 1,057 s on 32 vCPUs (AMD EPYC).", "r²SCAN relaxation, 29 runs (252 to 253 atoms): 15 to 32 s each on one H100.", "r²SCAN single point, with a search for lower electronic states, in the DFT code, 3 runs (253 atoms): 71 to 116 s each on one H100.", "r²SCAN single point, with a search for lower electronic states, in the DFT code, 7 runs (252 to 253 atoms): 64 to 105 s each on one H200.", "PBEsol single point, with a search for lower electronic states, in the DFT code, 2 runs (253 atoms): 38 to 55 s each on one H100.", "PBEsol single point, with a search for lower electronic states, in the DFT code, 3 runs (252 to 253 atoms): 34 to 53 s each on one H200.", "RPBE single point, with a search for lower electronic states, in the DFT code, 2 runs (253 atoms): 54 to 61 s each on one H100.", "RPBE single point, with a search for lower electronic states, in the DFT code, 3 runs (252 to 253 atoms): 36 to 56 s each on one H200.", "r²SCAN relaxation, 4 runs (252 to 253 atoms): 19 to 22 s each on one H200."]}